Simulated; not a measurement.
{"formula": "ZnS", "space_group": "F-43m", "property": "the elastic constants, and the bulk, shear and Young's moduli", "method": {"name": "small strains, starting from the crystal as relaxed in PBE+D3", "program": "our DFT code", "run_in": "PBE+D3", "as_run": ["Our DFT code strained the relaxed crystal, in PBE+D3."], "in_general": "The cell is strained slightly along each independent direction, its atoms are relaxed, and the elastic constants are read from the stresses, in the ground state's own method and magnetic order. The moduli are Hill's means for a dense polycrystal at 0 K. They say how a perfect crystal gives at first, and nothing of when it yields or breaks. Our DFT code, VASP or ABINIT gives the forces and stresses, and our own scripts fit the constants to them. Outside our DFT code they also relax the atoms, and they correct VASP's stress for its cutoff."}, "notes": ["Our DFT code strained the relaxed crystal, in PBE+D3."], "structure": {"cell": {"a": 5.376}, "sites": [["Zn", "4a", 0, 0, 0], ["S", "4c", 0.25, 0.25, 0.25]], "relaxed_in": "PBE+D3", "starting_structure": "a measured one from the Crystallography Open Database"}, "values": {"bulk_modulus_in_GPa": 76, "shear_modulus_in_GPa": 33, "Young's_modulus_in_GPa": 87}, "notes_on_the_results": {"notes": ["Elastic constants in GPa (atoms relaxed under strains of about 1%): C₁₁ = 103, C₁₂ = 63.3, C₄₄ = 47.1.", "A polycrystal, by Hill's mean: bulk modulus 76.5 GPa, shear modulus 33.3 GPa, Young's modulus 87.2 GPa, Poisson's ratio 0.31."]}, "run_times": {"this_calculation": ["Our DFT code, PBE+D3 relaxation in a fixed cell for the elastic constants, 2 runs (2 atoms, 8×8×8 k-mesh, 3 steps): 12 s each on 4 vCPUs (Intel Xeon)."]}}